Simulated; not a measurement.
{"formula": "Ca3Ag2Si4O14", "space_group": "C2/c", "property": "orbital make-up of the electronic states", "method": {"name": "r²SCAN, with Löwdin's projections of the states", "program": "our DFT code", "known_error": "In our tests on 61 crystals, our DFT code and VASP agreed within 0.05 eV on a centre and 1 point on a share nine times in ten, but another choice of orbitals often changes a share by 10 to 60% of itself, and typically moves a centre by 0.1 eV, or by 0.3 for an early metal's d and 0.7 for a metal's p."}, "notes": ["Our DFT code projects the states on free atoms' orbitals, made orthogonal by Löwdin's method, and our own script averages over energy, so counts and shares are approximate.", "A shell's centre is the mean energy of the middle 80% of its filled states, over all its element's atoms, and its marks are the means around their 10% and 90% points. Its count includes its share of the bonds, so a formally empty shell has one too.", "What a shell has below the lowest energy that is counted, as in the 2s bands of N, O and F, is left out, so its count can be short.", "Energies are from the valence-band top, and states are counted down to −12 eV. A shell may have gaps between its marks, so its centre is a mean and needn't be a level. Weight in a distant band can pull a mark far out, and the centre too.", "The shares of the highest filled and the lowest empty state are means over any states that are degenerate with them. Those within 0.3 eV can differ, since a flatter band nearby can outweigh that state.", "The rest of the states lies in shells that aren't named, such as most elements' outer s, or in no orbital, as between the atoms. Most metals' empty p shells aren't projected on, so their neighbours' counts and shares take in part of that weight.", "The empty d shell of Ca is projected on for the shares, and not for the counts.", "The d shell of Ca is wide enough to take in part of the neighbours' states, so its weight in the filled states can be too high.", "The remaining notes are on the crystal's structure and ground state.", "In our tests on oxides and fluorides of Cu or Ag that is beyond divalent, the gap in r²SCAN was typically 45 to 65% narrower than HSE06's, which may itself be too wide."], "structure": {"cell": {"a": 16.921, "b": 7.84, "c": 10.272, "beta": 122.14}, "sites": [["Ag", "4a", 0, 0, 0], ["Ag", "4e", 0, 0.2342, 0.25], ["Ca", "4e", 0, 0.664, 0.25], ["Ca", "8f", 0.1987, 0.0446, 0.9694], ["Si", "8f", 0.1281, 0.3685, 0.1379], ["Si", "8f", 0.183, 0.2683, 0.6662], ["O", "8f", 0.0497, 0.4264, 0.1742], ["O", "8f", 0.0677, 0.047, 0.2215], ["O", "8f", 0.0982, 0.2407, 0.9983], ["O", "8f", 0.112, 0.1372, 0.5337], ["O", "8f", 0.1716, 0.4625, 0.5968], ["O", "8f", 0.1827, 0.2775, 0.8211], ["O", "8f", 0.2166, 0.2998, 0.306]], "relaxed_in": "r²SCAN", "starting_structure": "a calculated one from the Materials Project"}, "values": {"filled_shells": {"Ag 4d": {"electrons_per_atom": 9.1, "centre_eV": -3.79, "lower_mark_eV": -6.0, "upper_mark_eV": -1.0}, "Si 3p": {"electrons_per_atom": 0.9, "centre_eV": -4.86, "lower_mark_eV": -7.2, "upper_mark_eV": -2.3}, "O 2p": {"electrons_per_atom": 5.2, "centre_eV": -3.06, "lower_mark_eV": -6.2, "upper_mark_eV": -0.9}}, "shares_within_0.3_eV_of_the_valence_band_top_percent": {"O 2p": 72, "Ag 4d": 23, "Ca 3d": 1, "Si 3p": 1, "the rest": 3}, "shares_within_0.3_eV_of_the_conduction_band_bottom_percent": {"O 2p": 54, "Ag 4d": 37, "Ca 3d": 1, "Si 3p": 1, "the rest": 7}, "shares_of_the_highest_filled_state_percent": {"O 2p": 78, "Ag 4d": 18, "Ca 3d": 1, "the rest": 3}, "shares_of_the_lowest_empty_state_percent": {"O 2p": 51, "Ag 4d": 39, "Ca 3d": 1, "Si 3p": 1, "the rest": 8}}, "ground_state": {"method": "r²SCAN", "program": "our DFT code", "energy_above_hull_meV_per_atom": 63, "magnetic_order": "none"}, "run_times": {"this_property": ["Our DFT code, r²SCAN single point with density of states, 2 runs (46 atoms, 4×4×4 k-mesh, 9×9×9 k-mesh for the density of states): 5.0 to 8.2 min each on 16 vCPUs (Intel Xeon).", "Of these, the runs added for the analysis of the shells (methods run: r²SCAN) used 2.2 vCPU-hours.", "Of these, the runs added for the analysis of the band edges (methods run: r²SCAN) used 80 vCPU-minutes.", "A calculation may also rest on runs that weren't added for it."]}}